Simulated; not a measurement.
{"formula": "Mg3Pd12Zn", "space_group": "P4/mmm", "property": "plasma frequency and Fermi velocity", "method": {"name": "r²SCAN", "program": "The DFT code and BoltzTraP2 26.3.1", "known_error": "In our tests on 28 metals, its plasma frequencies missed the measured ones by 13% in the median and were mostly too high, most of all in the magnets Fe and FeSn, at 1.7 and 2.6 times the measured."}, "notes": ["BoltzTraP2 interpolated the bands from 10008 irreducible k-points. The sums over the Fermi surface are at 300 K, without spin–orbit coupling. The plasma frequency is Drude's, unscreened. All electrons are taken to have one mean free path λ, which isn't calculated. Correlations that make electrons heavier are left out."], "structure": {"cell": {"a": 3.917, "c": 15.667}, "sites": [["Mg", "1a", 0, 0, 0], ["Mg", "2g", 0, 0, 0.2527], ["Pd", "1c", 0.5, 0.5, 0], ["Pd", "1d", 0.5, 0.5, 0.5], ["Pd", "2h", 0.5, 0.5, 0.252], ["Pd", "4i", 0, 0.5, 0.1262], ["Pd", "4i", 0, 0.5, 0.3788], ["Zn", "1b", 0, 0, 0.5]], "relaxed_in": "r²SCAN", "starting_structure": "a calculated one from the Alexandria database"}, "values": {"plasma_frequency_eV": 5.09, "rms_fermi_velocity_1e5_m_per_s": 3.95, "resistivity_times_mean_free_path_1e-16_ohm_m2": 9.26, "lowest_plasma_frequency_eV": 4.9, "highest_plasma_frequency_eV": 5.18, "resistivity_times_mean_free_path_along_best_axis_1e-16_ohm_m2": 9.04, "resistivity_times_mean_free_path_along_worst_axis_1e-16_ohm_m2": 9.75}, "ground_state": {"method": "r²SCAN", "program": "dft", "energy_above_hull_meV_per_atom": 22, "magnetic_order": "none"}, "notes_on_the_results": {"notes": ["The plasma frequency is 5.18 eV in the ab plane and 4.90 along c, with a root mean square of 5.09. On their own k-mesh, these sums have 0.95 states per eV and atom at the Fermi level.", "The resistivity times λ is 9.04 × 10⁻¹⁶ Ω m² in the ab plane and 9.75 along c, with a harmonic mean of 9.26."]}, "run_times": {"this_property": ["r²SCAN single point with band energies, 35 runs (16 atoms, 196 k-points): from 7 s (bands at 44 k-points) to 75 s (bands at 320 k-points) on 16 vCPUs, summing to 24 min.", "BoltzTraP2, band interpolation and Boltzmann transport, 5 runs (16 atoms, 13 bands): from 7 s (44 irreducible k-points) to 21 s (1,377 irreducible k-points) on 4 vCPUs (Intel Xeon), summing to 56 s.", "BoltzTraP2, band interpolation and Boltzmann transport, 2 runs (16 atoms, 13 bands): 74 s (3,750 irreducible k-points) and 8.3 min (10,008 irreducible k-points) on 32 vCPUs (AMD EPYC).", "Together these used 12 vCPU-hours."]}}